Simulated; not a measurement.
{"formula": "K2Pb3(CO3)3F2", "space_group": "P6_3/mmc", "property": "lattice thermal conductivity", "of": {"temperature_K": 600}, "method": {"name": "the phonons' Boltzmann equation with three-phonon, four-phonon and isotope scattering, and wave-like tunnelling between branches, on forces from r²SCAN+rVV10", "program": "The DFT code, phono3py 4.13 and FourPhonon 1.3, with our own scripts for the force constants", "known_error": "In our tests near 300 K, some in PBEsol, crystals that were too anharmonic for this method or had imaginary modes came out at 0.3 to 4 times the measured value."}, "notes": ["An element's sites are numbered in the order in which the structure lists them.", "Wavevectors q are in the reciprocal axes of the conventional cell.", "The vibrations are calculated without spin–orbit coupling, which can shift them with such heavy atoms.", "The remaining notes are on the crystal's structure and ground state.", "The gap in r²SCAN+rVV10 is typically 20 to 30% too narrow, by our tests.", "With spin–orbit coupling a gap in r²SCAN+rVV10 is usually too narrow, so it needn't be nearer the real one than the gap without."], "caution": "Some of these results are doubtful; see the notes after them.", "values": {"conductivity_W_per_m_K": null}, "structure": {"cell": {"a": 5.272, "c": 23.001}, "sites": [["K", "4f", "1/3", "2/3", 0.6533], ["Pb", "2c", "1/3", "2/3", 0.25], ["Pb", "4f", "1/3", "2/3", 0.0463], ["C", "2b", 0, 0, 0.25], ["C", "4e", 0, 0, 0.0649], ["O", "6h", 0.8589, 0.7178, 0.25], ["O", "12k", 0.1411, 0.2822, 0.5646], ["F", "4f", "1/3", "2/3", 0.1451]], "relaxed_in": "r²SCAN+rVV10", "starting_structure": "a measured one from the Crystallography Open Database"}, "ground_state": {"method": "r²SCAN+rVV10", "program": "dft", "energy_above_hull_meV_per_atom": 2, "magnetic_order": "none"}, "notes_on_the_results": {"notes": ["The conductivity isn't settled, since at 600 K the calculated widths of its phonons are on average 53.7% of their frequencies, counting none as over 100%, and we trust this perturbation theory only up to 8%. Without four-phonon scattering, whose calculated rates are unsure once they are so high, the mean width would be 22.5%. The fitted force constants give no imaginary phonon.", "Much of the heat would pass by tunnelling between modes, which this method overestimates in a crystal of weakly bound layers, chains or molecules. The solution itself came to 0.68 W/(m K), as a mean over directions. That and the figures below may be far off, and count as no values. In our tests, crystals that were too anharmonic mostly came out at 0.4 to 0.9 times their measured conductivities, but CuI at 4 times. The force constants were fitted to the forces in 38 randomly displaced supercells, with Born charges found by perturbation theory with r²SCAN.", "By direction, the solution came to 0.83 W/(m K) in the plane of a and b, and 0.38 along c. The lowest isn't settled, since much of it is tunnelling between modes, which this method overestimates across weakly bound layers or chains.", "The heat capacity is 2.48 MJ/(m³ K). In displacements as large as classical thermal motion's, the cubic forces are 20% of the harmonic ones. The strongest bonds set that figure, which says little of a loosely held atom. Over all the modes, most of which carry little heat, the phonons' widths are on average 53.7% of their frequencies, and would be 22.5% without four-phonon scattering. Four-phonon collisions make 52% of the scattering of those that carry the heat.", "Half of the heat is carried by phonons below 114 cm⁻¹, and nine tenths below 694, in a spectrum that reaches 1491 and whose widest gap runs from 1075 to 1400. Half is carried by free paths of over 0.60 nm, in modes that hold 2.8% of the heat capacity. Half is carried by phonons that are faster than 1.5 km/s, and half by those that live longer than 0.38 ps. These medians follow whichever modes still carry the heat, so more scattering can raise them.", "By frequency, in steps of 100 cm⁻¹ from zero, the shares of the heat are 45, 18, 6, 8, 1, 0 and 17%, with 5% above 700. By branch, counted from the lowest at each wavevector, the first 6 carry 10, 12, 2, 2, 5 and 2%, and the other 108 together 66%.", "These are the 8 modes with the largest shares of the heat on this mesh of 147 wavevectors, each with its number of equivalent wavevectors, its frequency, speed and lifetime, and their joint share: branch 2 at q = (1/7, 0, 1/3), ×12, 23 cm⁻¹, 2.2 km/s, 1.1 ps, 7.0%; branch 5 at q = (0, 0, 1/3), ×2, 18 cm⁻¹, 3.7 km/s, 3.3 ps, 4.5%; branch 1 at q = (1/7, 0, 0), ×6, 17 cm⁻¹, 1.5 km/s, 2.0 ps, 3.6%; branch 75 at q = (1/7, 0, 1/3), ×12, 324 cm⁻¹, 8.0 km/s, 0.08 ps, 3.4%; branch 2 at q = (0, 0, 1/3), ×2, 8 cm⁻¹, 1.6 km/s, 12 ps, 3.2%; branch 1 at q = (0, 0, 1/3), ×2, 8 cm⁻¹, 1.6 km/s, 12 ps, 3.2%; branch 1 at q = (1/7, 0, 1/3), ×12, 21 cm⁻¹, 1.3 km/s, 1.1 ps, 2.5%; branch 76 at q = (1/7, 0, 1/3), ×12, 353 cm⁻¹, 6.5 km/s, 0.05 ps, 1.6%. The modes nearest Γ also stand for the longer waves that the mesh misses, so their shares, and those of the lowest frequencies, depend on the mesh. The four-phonon rates are sampled at random, so the lifetime and share of a mode that is scattered mostly that way can be far off.", "It would be 25% higher without four-phonon scattering, the same with one isotope of each element, and the same by relaxation times. Tunnelling between modes gives 87% of it, or 0.59 W/(m K), which is left out of the shares of the heat above. In grains of 100 nm, whose walls scatter every phonon, it is 0.68 W/(m K), or 100% as much. That includes 0.59 W/(m K) of tunnelling, which was calculated again with the walls' scattering added to the modes' widths. Of the heat in those grains, tunnelling aside, half is carried below 123 cm⁻¹ and nine tenths below 694, and the lowest three branches carry 23%. Tunnelling isn't calculated again for the mean values without four-phonon scattering and with one isotope of each element, but is held at 0.59 W/(m K).", "By the fitted force constants, the lowest optical mode at Γ is 21 cm⁻¹, moving the atoms mostly perpendicular to c, with 76% of its kinetic energy on Pb (76% on Pb2) and 12% on O (12% on O2); and the lowest mode of the waves that double the cell, at A, is 12 cm⁻¹, moving the atoms mostly perpendicular to c, with 69% of its kinetic energy on Pb (47% on Pb2 and 22% on Pb1) and 15% on O (10% on O2). Under 40 cm⁻¹ the fit can be off by tens of cm⁻¹, and can hide a weak instability. A mode can be low because its atoms are heavy, so these shares needn't show which atom is held most loosely.", "At 600 K its phonons are strongly damped. Heat then also shifts their frequencies, which is left out, and can change the value by a third or more. The widths and the four-phonon share may be too high, and the conductivity too low, since the crystal has stiff bonds, with phonons up to 1491 cm⁻¹, and where such bonds swing, as in a molecular ion, this method can overstate four-phonon scattering.", "In its harmonic spectrum, by frozen waves, a mode at Γ or on the zone's boundary is too soft, beside the calculation's noise, to be sure of its frequency or that it's real.", "The remaining notes are on the crystal's structure and ground state.", "The ground state's band edges weren't searched for again with spin–orbit coupling, so its gap with that may be too wide."]}, "run_times": {"this_property": ["Drawing of randomly displaced supercells: 3 s on 4 vCPUs (AMD EPYC).", "r²SCAN+rVV10 single point, 42 runs: from 14 s (114 atoms, 4 k-points) to 52 s (190 atoms, 4 k-points) on 16 vCPUs (AMD EPYC), summing to 21 min.", "r²SCAN DFPT permittivity and Born charges with their ground state (38 atoms, 25 k-points, further k-points of its own for the field's response): 44 s on 16 vCPUs (AMD EPYC).", "phono3py and FourPhonon, phonon Boltzmann transport with three-phonon scattering and randomly sampled four-phonon processes, after a fit of force constants to given forces (38 atoms, 147 three-phonon q-points): 5.1 min on 16 vCPUs (Intel Xeon).", "Together these used 7.2 vCPU-hours."]}}